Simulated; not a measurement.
{"material": "amorphous Hf₀.₇Ga₀.₃O₁.₈₅ on Ga₂AsP", "family": "amorphous insulators on silicon, germanium and other cubic channels", "design": {"channel": "Ga2AsP", "host": "Hf", "guest": "Ga", "share": 0.3, "nitrogen": 0}, "what": "one periodic stack of amorphous Hf₀.₇Ga₀.₃O₁.₈₅ and Ga₂AsP(001), with two interfaces", "formula": "Ga62Hf32As20O97P20", "method": "A stack is periodic, with two abrupt interfaces on Ga₂AsP(001), and has no native oxide, interlayer, hydrogen or fixed charge. Both of the channel's faces end in Ga. The insulator has just enough extra anions to take the electrons of the faces' cut bonds. The channel is an unstrained, ordered cell of eight atoms, and not a random alloy. The insulator was melted and quenched between the faces by the learned potential PET-MAD, with every mass set to 25 u, under restraints that keep the channel whole, its back bonds free of anions, the anions apart and the film unpolarised. Then r²SCAN relaxed it for up to about eight steps at one k-point, with the channel's inner planes held, and lined up the two sides by the potentials at their atoms. The insulator's edges are medians over 6 cells of the glass alone, which PET-MAD quenched and r²SCAN relaxed. They are from PBE0 with 1/ε∞ of exact exchange, in one snapshot of PET-MAD's zero-point and 300 K vibrations. The channel's edges are HSE06's at r²SCAN's lattice, with the valence edge raised as spin–orbit coupling raises r²SCAN's. The code is our DFT code, but for the channel's lattice and spin–orbit shift and the glass's ε∞, which are VASP's.", "check_against_measurements": {"summary": "This method failed its check, against internal photoemission from one group on 12 channels and photoemission from seven groups on silicon. Between channels, a change in the insulator's conduction edge over the channel's valence edge was 0.68 eV off (root mean square), where 0.5 was allowed and predicting no change gives 0.70. A change of insulator was 0.69 eV off for electrons, against 0.64, and 0.87 for holes, against 0.92. Without silica, both were about twice as far off as predicting no change. Against internal photoemission, the conduction edges of insulators other than silica lay 0.5 eV too low on silicon, on average, and 0.5 eV too high on germanium. Barriers for holes were 0.7 eV too high on average, and Al₂O₃'s and HfO₂'s on silicon 0.9 to 2.3 eV too high. Nine of the alloy channels weren't compared, SiGe among them. The channel's gap, which the barrier for electrons subtracts, is unchecked, as are the density, the permittivity and the bonds.", "properties": {}}, "caveats": ["The potential feels no long-range field, and it sets where the ions near the interface end up, and so the interface's dipole. Melting eight pairs again in r²SCAN moved their mean barriers by up to 0.7 eV, and the standard errors leave that out.", "A stack has a gap if r²SCAN gives it over 0.3 eV at its one k-point. The others are averaged in, and the mean is unsound if they are the majority.", "By our own rule, a cell is partly crystallised if its cations' strongest Bragg peak is over half a perfect crystal's. Glassy ones have 0.15 to 0.4 of it, and some lie between.", "The hybrid's gaps of these glasses can miss those of real films by about 2 eV either way. Silica's is 9.9 eV against a measured 8.9 (Afanas'ev and Stesmans, 2000)."], "this_stack": {"electron_barrier_ev": 1.32, "hole_barrier_ev": 2.833, "r2scan_gap_at_one_k_point_ev": 1.885}, "mean_of_all_stacks": {"electron_barrier_ev": 1.272, "hole_barrier_ev": 2.881, "percent_with_a_gap": 100.0}, "partly_crystallised": false, "strongest_bragg_peak_of_the_cations": 0.244, "mean_atom_of_the_channel_faces": {"bonds_to_insulator_anions": 2.0, "bonds_to_insulator_cations": 0.0, "bonds_along_the_face": 0.0, "share_with_under_four_bonds": 0.125}, "largest_force_left_ev_angstrom": 0.313, "quench_ps": 13.8, "structure_from_learned_potential": {"lattice_angstrom": [[11.115, 0.0, 0.0], [0.0, 11.115, 0.0], [0.0, 0.0, 31.35]], "sites_fractional": [["Ga", 0.9757, 0.9719, 0.448], ["Ga", 0.2691, 0.2637, 0.4408], ["Ga", 0.968, 0.4611, 0.4306], ["Ga", 0.2664, 0.768, 0.4322], ["Ga", 0.4755, 0.9564, 0.4507], ["Ga", 0.7612, 0.2746, 0.4447], ["Ga", 0.5015, 0.4763, 0.4446], ["Ga", 0.7592, 0.77, 0.4443], ["P", 0.1295, 0.369, 0.3972], ["As", 0.3823, 0.1141, 0.4025], ["P", 0.1162, 0.8762, 0.3995], ["As", 0.3818, 0.6161, 0.3997], ["P", 0.6302, 0.3785, 0.3971], ["As", 0.8737, 0.1214, 0.4032], ["P", 0.6203, 0.8737, 0.401], ["As", 0.8772, 0.633, 0.3986], ["Ga", 0.0016, 0.2417, 0.3552], ["Ga", 0.2468, 0.004, 0.3553], ["Ga", 0.0055, 0.7484, 0.353], ["Ga", 0.2453, 0.5001, 0.354], ["Ga", 0.5063, 0.2471, 0.3558], ["Ga", 0.7433, 0.002, 0.3565], ["Ga", 0.5069, 0.7491, 0.3548], ["Ga", 0.7462, 0.5055, 0.3541], ["P", 0.125, 0.125, 0.3102], ["As", 0.375, 0.375, 0.3102], ["P", 0.125, 0.625, 0.3102], ["As", 0.375, 0.875, 0.3102], ["P", 0.625, 0.125, 0.3102], ["As", 0.875, 0.375, 0.3102], ["P", 0.625, 0.625, 0.3102], ["As", 0.875, 0.875, 0.3102], ["Ga", 0.0044, 0.0, 0.2659], ["Ga", 0.2456, 0.25, 0.2659], ["Ga", 0.0044, 0.5, 0.2659], ["Ga", 0.2456, 0.75, 0.2659], ["Ga", 0.5044, 0.0, 0.2659], ["Ga", 0.7456, 0.25, 0.2659], ["Ga", 0.5044, 0.5, 0.2659], ["Ga", 0.7456, 0.75, 0.2659], ["P", 0.125, 0.375, 0.2216], ["As", 0.375, 0.125, 0.2216], ["P", 0.125, 0.875, 0.2216], ["As", 0.375, 0.625, 0.2216], ["P", 0.625, 0.375, 0.2216], ["As", 0.875, 0.125, 0.2216], ["P", 0.625, 0.875, 0.2216], ["As", 0.875, 0.625, 0.2216], ["Ga", 0.0044, 0.25, 0.1773], ["Ga", 0.2456, 0.0, 0.1773], ["Ga", 0.0044, 0.75, 0.1773], ["Ga", 0.2456, 0.5, 0.1773], ["Ga", 0.5044, 0.25, 0.1773], ["Ga", 0.7456, 0.0, 0.1773], ["Ga", 0.5044, 0.75, 0.1773], ["Ga", 0.7456, 0.5, 0.1773], ["P", 0.125, 0.125, 0.133], ["As", 0.375, 0.375, 0.133], ["P", 0.125, 0.625, 0.133], ["As", 0.375, 0.875, 0.133], ["P", 0.625, 0.125, 0.133], ["As", 0.875, 0.375, 0.133], ["P", 0.625, 0.625, 0.133], ["As", 0.875, 0.875, 0.133], ["Ga", 0.0023, 0.0062, 0.0888], ["Ga", 0.2586, 0.2405, 0.0854], ["Ga", 0.0093, 0.4906, 0.0877], ["Ga", 0.2539, 0.7487, 0.0893], ["Ga", 0.5018, 0.0052, 0.0874], ["Ga", 0.7457, 0.2504, 0.0859], ["Ga", 0.5085, 0.4959, 0.0888], ["Ga", 0.7519, 0.7419, 0.09], ["P", 0.1431, 0.3752, 0.0412], ["As", 0.3699, 0.1024, 0.0353], ["P", 0.1273, 0.8771, 0.0489], ["As", 0.4011, 0.6406, 0.0453], ["P", 0.6201, 0.3714, 0.0421], ["As", 0.8874, 0.1324, 0.0386], ["P", 0.6458, 0.8862, 0.0484], ["As", 0.8635, 0.6025, 0.0453], ["Ga", 0.0506, 0.2276, 0.9956], ["Ga", 0.2034, 0.9698, 0.9866], ["Ga", 0.003, 0.7395, 0.0162], ["Ga", 0.2501, 0.5364, 0.0063], ["Ga", 0.5031, 0.2376, 0.9958], ["Ga", 0.7902, 0.9694, 0.0005], ["Ga", 0.5473, 0.7688, 0.0007], ["Ga", 0.7136, 0.5128, 0.9915], ["O", 0.2322, 0.2661, 0.8937], ["Hf", 0.7942, 0.2799, 0.6637], ["Hf", 0.0972, 0.301, 0.5987], ["O", 0.9263, 0.3167, 0.6206], ["O", 0.8462, 0.9752, 0.733], ["Hf", 0.3005, 0.4309, 0.901], ["Ga", 0.1876, 0.3772, 0.8004], ["Ga", 0.0712, 0.2135, 0.8982], ["O", 0.2249, 0.8581, 0.9405], ["O", 0.254, 0.3851, 0.5672], ["O", 0.2075, 0.6838, 0.7735], ["O", 0.6108, 0.8876, 0.6526], ["O", 0.3628, 0.6923, 0.8891], ["O", 0.7821, 0.0765, 0.5417], ["O", 0.5667, 0.4896, 0.9592], ["Hf", 0.8067, 0.2666, 0.8303], ["O", 0.3474, 0.8536, 0.4722], ["Ga", 0.3776, 0.1705, 0.9071], ["Hf", 0.3288, 0.2978, 0.7038], ["O", 0.9032, 0.8456, 0.9833], ["O", 0.3151, 0.0531, 0.8719], ["O", 0.1246, 0.493, 0.9109], ["Ga", 0.9149, 0.67, 0.6691], ["O", 0.8893, 0.57, 0.8613], ["Hf", 0.3235, 0.7965, 0.5396], ["Hf", 0.6407, 0.6173, 0.534], ["O", 0.8056, 0.426, 0.7951], ["O", 0.1232, 0.6854, 0.8605], ["O", 0.0602, 0.0674, 0.8721], ["Hf", 0.8225, 0.7676, 0.9326], ["O", 0.954, 0.821, 0.6867], ["O", 0.7149, 0.3812, 0.7183], ["Hf", 0.2517, 0.011, 0.699], ["O", 0.4121, 0.303, 0.9458], ["O", 0.0728, 0.9852, 0.7263], ["Hf", 0.5203, 0.6284, 0.9199], ["O", 0.651, 0.6685, 0.8754], ["O", 0.9497, 0.5406, 0.7088], ["O", 0.5677, 0.031, 0.5907], ["O", 0.2246, 0.8925, 0.6499], ["O", 0.2958, 0.9924, 0.7685], ["Ga", 0.7355, 0.5431, 0.8402], ["Hf", 0.7944, 0.5339, 0.7442], ["Hf", 0.5748, 0.8483, 0.5869], ["O", 0.2775, 0.4782, 0.8372], ["O", 0.7755, 0.1171, 0.873], ["O", 0.6838, 0.1845, 0.7902], ["O", 0.5551, 0.9085, 0.8705], ["O", 0.6769, 0.6831, 0.9676], ["O", 0.3726, 0.8558, 0.7074], ["O", 0.7637, 0.9224, 0.8102], ["Hf", 0.1552, 0.6731, 0.9266], ["O", 0.0319, 0.0027, 0.5025], ["O", 0.6949, 0.6601, 0.478], ["O", 0.273, 0.8591, 0.8431], ["O", 0.2269, 0.4182, 0.7418], ["O", 0.4504, 0.0325, 0.935], ["O", 0.1403, 0.7877, 0.5758], ["O", 0.4572, 0.3005, 0.7458], ["Hf", 0.9438, 0.4553, 0.9118], ["O", 0.1136, 0.1403, 0.572], ["Hf", 0.5765, 0.4894, 0.6353], ["O", 0.9575, 0.3187, 0.8675], ["O", 0.9578, 0.6988, 0.7722], ["Ga", 0.1687, 0.088, 0.5188], ["O", 0.7044, 0.393, 0.8666], ["O", 0.9618, 0.6175, 0.6168], ["O", 0.7024, 0.6411, 0.792], ["O", 0.2065, 0.339, 0.6474], ["Hf", 0.6263, 0.8038, 0.8208], ["O", 0.9258, 0.2016, 0.7047], ["O", 0.1376, 0.1088, 0.9673], ["O", 0.6268, 0.6652, 0.6093], ["O", 0.7669, 0.5118, 0.5542], ["O", 0.451, 0.7474, 0.8016], ["O", 0.7546, 0.4548, 0.6393], ["Hf", 0.133, 0.9617, 0.6], ["Hf", 0.035, 0.1499, 0.7507], ["Hf", 0.1215, 0.5701, 0.7359], ["O", 0.7329, 0.8194, 0.5546], ["O", 0.476, 0.4713, 0.8869], ["Hf", 0.9032, 0.9941, 0.8461], ["O", 0.8743, 0.8519, 0.8823], ["O", 0.4751, 0.2347, 0.5461], ["Hf", 0.9269, 0.0062, 0.6699], ["O", 0.005, 0.2959, 0.9448], ["O", 0.6541, 0.2205, 0.4817], ["O", 0.2406, 0.642, 0.5238], ["O", 0.4734, 0.7886, 0.9493], ["O", 0.951, 0.939, 0.6005], ["Ga", 0.627, 0.7322, 0.6681], ["O", 0.9651, 0.6548, 0.9342], ["O", 0.5308, 0.2048, 0.8809], ["O", 0.882, 0.3701, 0.4644], ["O", 0.374, 0.3777, 0.4628], ["O", 0.3077, 0.5566, 0.9499], ["O", 0.2673, 0.5956, 0.6145], ["O", 0.4794, 0.4686, 0.5833], ["Hf", 0.5788, 0.09, 0.6535], ["O", 0.501, 0.7487, 0.5363], ["O", 0.2571, 0.97, 0.5471], ["O", 0.0585, 0.4856, 0.7946], ["Ga", 0.416, 0.8751, 0.7631], ["Hf", 0.3277, 0.7363, 0.6594], ["O", 0.6179, 0.2636, 0.643], ["Ga", 0.876, 0.4796, 0.5952], ["O", 0.1913, 0.654, 0.6876], ["Ga", 0.7064, 0.026, 0.7617], ["O", 0.4268, 0.41, 0.6638], ["O", 0.1313, 0.6526, 0.9914], ["Hf", 0.4016, 0.3784, 0.5291], ["O", 0.5287, 0.4987, 0.5022], ["Ga", 0.6124, 0.2627, 0.7446], ["Hf", 0.5969, 0.3496, 0.9161], ["O", 0.7532, 0.6621, 0.6953], ["Hf", 0.1323, 0.6087, 0.5744], ["O", 0.1964, 0.1797, 0.7192], ["Ga", 0.9657, 0.8599, 0.7514], ["O", 0.3946, 0.8101, 0.6017], ["O", 0.2284, 0.2166, 0.4937], ["O", 0.7932, 0.4438, 0.946], ["O", 0.6368, 0.1164, 0.7151], ["O", 0.3958, 0.1172, 0.6761], ["Hf", 0.6087, 0.1231, 0.5306], ["O", 0.0891, 0.0702, 0.6513], ["O", 0.6308, 0.2003, 0.9562], ["Hf", 0.1983, 0.0173, 0.825], ["O", 0.0333, 0.4524, 0.567], ["O", 0.5765, 0.9142, 0.7693], ["Hf", 0.3757, 0.8893, 0.9], ["Ga", 0.008, 0.6245, 0.8239], ["O", 0.7822, 0.0957, 0.6479], ["O", 0.5367, 0.9869, 0.502], ["Hf", 0.2908, 0.6778, 0.8274], ["O", 0.862, 0.8715, 0.4745], ["O", 0.156, 0.2121, 0.8012], ["O", 0.4901, 0.6383, 0.6733], ["O", 0.0354, 0.9339, 0.8045], ["Hf", 0.6239, 0.057, 0.9085], ["Hf", 0.867, 0.9316, 0.5417], ["O", 0.723, 0.9445, 0.9468], ["O", 0.9171, 0.1482, 0.8009], ["Ga", 0.3225, 0.4396, 0.619]]}, "structure_after_r2scan": {"lattice_angstrom": [[11.115, 0.0, 0.0], [0.0, 11.115, 0.0], [0.0, 0.0, 31.35]], "sites_fractional": [["Ga", 0.968, 0.9711, 0.4508], ["Ga", 0.2577, 0.2559, 0.4396], ["Ga", 0.9669, 0.4594, 0.4311], ["Ga", 0.2587, 0.7667, 0.4324], ["Ga", 0.4664, 0.9527, 0.4504], ["Ga", 0.7562, 0.2752, 0.4463], ["Ga", 0.4822, 0.4635, 0.4455], ["Ga", 0.7506, 0.765, 0.4431], ["P", 0.1272, 0.3716, 0.3959], ["As", 0.3823, 0.1133, 0.402], ["P", 0.1103, 0.8765, 0.3999], ["As", 0.3753, 0.6131, 0.4005], ["P", 0.6228, 0.3763, 0.3984], ["As", 0.8677, 0.1204, 0.4045], ["P", 0.6137, 0.8718, 0.4007], ["As", 0.8743, 0.6309, 0.3989], ["Ga", 0.9993, 0.2393, 0.356], ["Ga", 0.2447, 0.003, 0.3559], ["Ga", 0.0036, 0.7468, 0.3533], ["Ga", 0.243, 0.5, 0.3531], ["Ga", 0.5054, 0.2448, 0.3555], ["Ga", 0.7404, 0.0001, 0.3569], ["Ga", 0.5035, 0.7457, 0.3548], ["Ga", 0.7423, 0.5025, 0.3547], ["P", 0.125, 0.125, 0.3102], ["As", 0.375, 0.375, 0.3102], ["P", 0.125, 0.625, 0.3102], ["As", 0.375, 0.875, 0.3102], ["P", 0.625, 0.125, 0.3102], ["As", 0.875, 0.375, 0.3102], ["P", 0.625, 0.625, 0.3102], ["As", 0.875, 0.875, 0.3102], ["Ga", 0.0044, 0.0, 0.2659], ["Ga", 0.2456, 0.25, 0.2659], ["Ga", 0.0044, 0.5, 0.2659], ["Ga", 0.2456, 0.75, 0.2659], ["Ga", 0.5044, 0.0, 0.2659], ["Ga", 0.7456, 0.25, 0.2659], ["Ga", 0.5044, 0.5, 0.2659], ["Ga", 0.7456, 0.75, 0.2659], ["P", 0.125, 0.375, 0.2216], ["As", 0.375, 0.125, 0.2216], ["P", 0.125, 0.875, 0.2216], ["As", 0.375, 0.625, 0.2216], ["P", 0.625, 0.375, 0.2216], ["As", 0.875, 0.125, 0.2216], ["P", 0.625, 0.875, 0.2216], ["As", 0.875, 0.625, 0.2216], ["Ga", 0.0044, 0.25, 0.1773], ["Ga", 0.2456, 0.0, 0.1773], ["Ga", 0.0044, 0.75, 0.1773], ["Ga", 0.2456, 0.5, 0.1773], ["Ga", 0.5044, 0.25, 0.1773], ["Ga", 0.7456, 0.0, 0.1773], ["Ga", 0.5044, 0.75, 0.1773], ["Ga", 0.7456, 0.5, 0.1773], ["P", 0.125, 0.125, 0.133], ["As", 0.375, 0.375, 0.133], ["P", 0.125, 0.625, 0.133], ["As", 0.375, 0.875, 0.133], ["P", 0.625, 0.125, 0.133], ["As", 0.875, 0.375, 0.133], ["P", 0.625, 0.625, 0.133], ["As", 0.875, 0.875, 0.133], ["Ga", 0.0014, 0.006, 0.0881], ["Ga", 0.253, 0.2438, 0.0857], ["Ga", 0.0052, 0.4961, 0.0871], ["Ga", 0.2495, 0.7514, 0.0882], ["Ga", 0.4969, 0.0085, 0.0885], ["Ga", 0.7427, 0.2545, 0.0865], ["Ga", 0.5066, 0.4991, 0.0888], ["Ga", 0.7491, 0.7461, 0.0903], ["P", 0.1392, 0.3783, 0.0411], ["As", 0.3651, 0.1061, 0.0361], ["P", 0.1195, 0.8739, 0.0466], ["As", 0.3998, 0.6433, 0.0447], ["P", 0.617, 0.3752, 0.0418], ["As", 0.8839, 0.1397, 0.0403], ["P", 0.6353, 0.8894, 0.0503], ["As", 0.8609, 0.6118, 0.0452], ["Ga", 0.0441, 0.2329, 0.9958], ["Ga", 0.2034, 0.9795, 0.9887], ["Ga", 0.9956, 0.7411, 0.0074], ["Ga", 0.2511, 0.5354, 0.0056], ["Ga", 0.4947, 0.2447, 0.9967], ["Ga", 0.7734, 0.9837, 0.0047], ["Ga", 0.54, 0.776, 0.0002], ["Ga", 0.7101, 0.5226, 0.9932], ["O", 0.2153, 0.2701, 0.8948], ["Hf", 0.7691, 0.2857, 0.6677], ["Hf", 0.0668, 0.2825, 0.6057], ["O", 0.8923, 0.314, 0.621], ["O", 0.8439, 0.0052, 0.7345], ["Hf", 0.2794, 0.4362, 0.8997], ["Ga", 0.1593, 0.3839, 0.7999], ["Ga", 0.0574, 0.21, 0.8987], ["O", 0.2208, 0.8684, 0.9417], ["O", 0.2513, 0.3757, 0.5684], ["O", 0.2069, 0.6852, 0.7717], ["O", 0.5837, 0.8968, 0.6569], ["O", 0.3439, 0.699, 0.8901], ["O", 0.7718, 0.0692, 0.5428], ["O", 0.572, 0.489, 0.9567], ["Hf", 0.7865, 0.2716, 0.8322], ["O", 0.3394, 0.8493, 0.4732], ["Ga", 0.3592, 0.1736, 0.9096], ["Hf", 0.301, 0.3065, 0.7061], ["O", 0.8828, 0.8655, 0.9883], ["O", 0.2996, 0.0595, 0.8728], ["O", 0.1093, 0.5062, 0.9132], ["Ga", 0.8781, 0.6714, 0.6709], ["O", 0.8786, 0.5856, 0.8653], ["Hf", 0.3063, 0.7936, 0.5413], ["Hf", 0.6268, 0.6212, 0.5342], ["O", 0.7718, 0.4342, 0.8], ["O", 0.1127, 0.6946, 0.8607], ["O", 0.0449, 0.0641, 0.873], ["Hf", 0.8094, 0.7894, 0.9361], ["O", 0.909, 0.8254, 0.6876], ["O", 0.6812, 0.3876, 0.7217], ["Hf", 0.2446, 0.0185, 0.7033], ["O", 0.3956, 0.3047, 0.9476], ["O", 0.0577, 0.9867, 0.7171], ["Hf", 0.5024, 0.6283, 0.9218], ["O", 0.6249, 0.6677, 0.8746], ["O", 0.9189, 0.5509, 0.7125], ["O", 0.5556, 0.0305, 0.5918], ["O", 0.2065, 0.9209, 0.6502], ["O", 0.2874, 0.9984, 0.7696], ["Ga", 0.7242, 0.5519, 0.8443], ["Hf", 0.7634, 0.5367, 0.746], ["Hf", 0.5577, 0.8465, 0.5905], ["O", 0.2545, 0.4826, 0.8369], ["O", 0.7597, 0.121, 0.8737], ["O", 0.6618, 0.1908, 0.7922], ["O", 0.5441, 0.9153, 0.871], ["O", 0.667, 0.6915, 0.9681], ["O", 0.3504, 0.8558, 0.7086], ["O", 0.7509, 0.9318, 0.8074], ["Hf", 0.1556, 0.6902, 0.9275], ["O", 0.0151, 0.9818, 0.5081], ["O", 0.6842, 0.6608, 0.4787], ["O", 0.2589, 0.867, 0.8422], ["O", 0.1974, 0.4279, 0.7414], ["O", 0.4362, 0.0365, 0.9358], ["O", 0.131, 0.7901, 0.5842], ["O", 0.4276, 0.3051, 0.7488], ["Hf", 0.936, 0.451, 0.9102], ["O", 0.1114, 0.1467, 0.5671], ["Hf", 0.5553, 0.5016, 0.6387], ["O", 0.9462, 0.3149, 0.8665], ["O", 0.9623, 0.7179, 0.7729], ["Ga", 0.1527, 0.0795, 0.5159], ["O", 0.711, 0.4012, 0.8774], ["O", 0.9345, 0.6225, 0.6192], ["O", 0.6972, 0.6538, 0.7946], ["O", 0.1794, 0.3387, 0.6506], ["Hf", 0.6164, 0.81, 0.8213], ["O", 0.9043, 0.2305, 0.7099], ["O", 0.1333, 0.1153, 0.968], ["O", 0.6095, 0.6774, 0.617], ["O", 0.7548, 0.5202, 0.5562], ["O", 0.4414, 0.7535, 0.8035], ["O", 0.7332, 0.4637, 0.6437], ["Hf", 0.1153, 0.9714, 0.5985], ["Hf", 0.0051, 0.1439, 0.7504], ["Hf", 0.0964, 0.5863, 0.7372], ["O", 0.7121, 0.812, 0.5553], ["O", 0.4569, 0.4721, 0.8859], ["Hf", 0.8857, 0.0028, 0.8451], ["O", 0.8398, 0.862, 0.8807], ["O", 0.4697, 0.2361, 0.5488], ["Hf", 0.9055, 0.0069, 0.6651], ["O", 0.9905, 0.2935, 0.9445], ["O", 0.6502, 0.2265, 0.485], ["O", 0.2123, 0.6453, 0.5273], ["O", 0.4632, 0.7928, 0.9488], ["O", 0.9335, 0.9325, 0.601], ["Ga", 0.5888, 0.7426, 0.6749], ["O", 0.9769, 0.7175, 0.9403], ["O", 0.5114, 0.2051, 0.8796], ["O", 0.8778, 0.3715, 0.4647], ["O", 0.3579, 0.3612, 0.469], ["O", 0.311, 0.5563, 0.9491], ["O", 0.2471, 0.5922, 0.6177], ["O", 0.4834, 0.4863, 0.5827], ["Hf", 0.556, 0.0963, 0.6541], ["O", 0.484, 0.7484, 0.5393], ["O", 0.2415, 0.9664, 0.5462], ["O", 0.0337, 0.498, 0.7957], ["Ga", 0.4034, 0.8754, 0.7637], ["Hf", 0.2944, 0.7461, 0.6588], ["O", 0.5972, 0.2678, 0.6443], ["Ga", 0.8564, 0.4786, 0.5984], ["O", 0.1486, 0.6754, 0.6867], ["Ga", 0.6909, 0.0353, 0.7614], ["O", 0.4042, 0.4116, 0.6637], ["O", 0.1351, 0.649, 0.991], ["Hf", 0.4027, 0.3849, 0.5342], ["O", 0.5161, 0.503, 0.5009], ["Ga", 0.5824, 0.2665, 0.7477], ["Hf", 0.5711, 0.3492, 0.9137], ["O", 0.7144, 0.6647, 0.7005], ["Hf", 0.1085, 0.6116, 0.5793], ["O", 0.1743, 0.1811, 0.7208], ["Ga", 0.9535, 0.8717, 0.7478], ["O", 0.3753, 0.813, 0.6036], ["O", 0.1551, 0.1658, 0.4695], ["O", 0.8258, 0.4874, 0.9546], ["O", 0.6158, 0.1254, 0.7163], ["O", 0.3781, 0.1267, 0.6776], ["Hf", 0.6001, 0.1225, 0.5316], ["O", 0.0424, 0.1056, 0.6413], ["O", 0.6174, 0.2072, 0.9553], ["Hf", 0.1856, 0.0296, 0.8248], ["O", 0.0222, 0.4474, 0.576], ["O", 0.5644, 0.9156, 0.7679], ["Hf", 0.3648, 0.8956, 0.8989], ["Ga", 0.9923, 0.6383, 0.8258], ["O", 0.7611, 0.1002, 0.6508], ["O", 0.528, 0.9918, 0.5008], ["Hf", 0.277, 0.6845, 0.8275], ["O", 0.8469, 0.87, 0.4741], ["O", 0.1356, 0.2163, 0.8018], ["O", 0.4523, 0.6463, 0.6753], ["O", 0.0214, 0.9631, 0.7984], ["Hf", 0.6093, 0.0605, 0.909], ["Hf", 0.8494, 0.9214, 0.5413], ["O", 0.7075, 0.9554, 0.9495], ["O", 0.8955, 0.1591, 0.8028], ["Ga", 0.2939, 0.4336, 0.621]]}, "definitions": "The barrier for holes is the channel's valence edge less the insulator's, and that for electrons is the insulator's conduction edge less the channel's. By our own rule, the glass's valence edge passes over one filled level for every 20 anions, which in oxides usually puts it 0.2 to 0.7 eV under the highest, and with nitrogen can put it further. Its conduction edge passes over up to as many empty levels that are spread over fewer than ten atoms.", "run_times": ["r²SCAN and HSE06 on the channel's crystal in our DFT code (8 atoms): 49 s on 16 vCPUs (AMD EPYC).", "melt, quench and vibrations of the glass with PET-MAD, 6 runs (114 atoms): 1,248 to 3,515 s each on 4 vCPUs (AMD EPYC, Intel Xeon).", "r²SCAN relaxation of the glass in our DFT code, 6 runs (114 atoms): 141 to 385 s each on 16 vCPUs (AMD EPYC).", "levels of the glass in our DFT code, once with HSE06 and twice with dielectric-dependent PBE0, 6 runs (114 atoms): 635 to 1,113 s each on 16 vCPUs (AMD EPYC, Intel Xeon).", "melt and quench of the insulator on the channel with PET-MAD, 10 runs (231 atoms): 553 to 1,708 s each on 16 vCPUs (AMD EPYC, Intel Xeon).", "r²SCAN relaxation of the stack in our DFT code, 10 runs (231 atoms): 288 to 601 s each on 16 vCPUs (AMD EPYC, Intel Xeon)."]}